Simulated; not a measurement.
{"material": "amorphous Hf₄₀Si₃₂Al₂₈ oxide", "family": "amorphous high-κ oxides", "design": {"base": "Hf", "second": "Al", "second_percent": 28, "third": "Si", "third_percent": 32, "fourth": null, "fourth_percent": 0, "nitrogen": 0}, "nominal_atomic_percent": {"Al": 9.79, "Hf": 13.99, "O": 65.03, "Si": 11.19}, "method": "One cell of this glass, which learned potentials quenched from the melt and DFT then relaxed. One cell's values scatter about the glass's. Springs kept the hot anions from pairing. So fast a quench leaves more disorder than a real glass has, and the composition may really crystallise or unmix. VASP then calculated the cells in r²SCAN+rVV10 at one k-point, without spin. A cell counts as relaxed if no force is over 0.15 eV/Å. A learned potential proposes how the ions follow a strain or a field, and directions in which it slides are pinned. That can leave one cell's modulus a fifth too high. The moduli are Voigt's averages, an upper bound. Neighbours are counted within 1.32 times the cation's usual distance to its three nearest anions, and their means are over the cations. The mean bond length averages each kind of bond's median. The formation energy is from the elements' crystals and molecules, whose runs had their own cutoff and k-meshes, with no correction. The electrons' responses are plain r²SCAN's. The spectrum is of independent electrons on a finer mesh, with the empty bands raised by HSE06's shift. Tauc's line is fitted where α is 30,000 to 200,000 per cm, and no gap is given where it ends well below the cells' lowest transitions. The index is at 633 nm, from ε∞ in a finite field, with that spectrum's dispersion.", "check_against_measurements": {"summary": "Against measurements on dense films and bulk glasses of oxides and oxynitrides, this method's mean error, and its root-mean-square error in a change, were: density 1% low and 5% (45 cases); Young's modulus 18% low and 21% (29 cases); index 1% high and 3% (34 cases); dielectric constant κ 3% low and 37% (76 cases); Tauc gap 13% low and 23% (31 cases, and 1 with no value). Over amorphous materials of all sorts, they were 1% high and 2% for 50 bond lengths, and 1% high and 13% for 53 coordination numbers. No formation energy or thermal conductivity was compared.", "properties": {"density": {"bar": "met", "least_change_taken_as_resolved": "12%"}, "Young's modulus": {"bar": "missed, with an error in a change of 21% (23% among films), against a bar of 11% and 64% for predicting no change", "least_change_taken_as_resolved": "26%"}, "refractive index": {"bar": "missed, with an error in a change of 4.1% among films, against a bar of 3.5% and 19% for predicting no change", "least_change_taken_as_resolved": "7%"}, "dielectric constant κ": {"bar": "missed, with an error in a change of 37% (45% among films), against a bar of 15% and 90% for predicting no change", "least_change_taken_as_resolved": "57%"}, "Tauc gap": {"bar": "missed, with an error in a change of 23%, against a bar of 9% and 39% for predicting no change", "least_change_taken_as_resolved": "26%"}, "mean bond length": {"bar": "missed, with an error in a change of 2.7% among films, against a bar of 2% and 22% for predicting no change", "least_change_taken_as_resolved": "4%"}, "mean coordination number": {"bar": "missed, with an error in a change of 13% (15% among films), against a bar of 10% and 69% for predicting no change", "least_change_taken_as_resolved": "17%"}}}, "atoms_in_the_cell": {"Al": 10, "Hf": 14, "O": 65, "Si": 11}, "density_g_per_cm3": 5.485, "mean_coordination": 4.971, "mean_bond_length_angstrom": 1.891, "formation_energy_ev_per_atom": -3.317, "failures": ["It gave no elastic constants. They came out unstable, which this method's noise can cause."], "structure_from_the_learned_potential": {"cubic_cell_side_angstrom": 10.784, "positions_angstrom": {"Al": [[6.158, 8.179, 4.534], [8.545, 9.152, 9.799], [8.436, 9.304, 6.577], [4.383, 6.349, 7.511], [2.873, 10.01, 9.814], [3.635, 1.45, 2.494], [2.017, 7.118, 8.282], [4.789, 3.36, 7.59], [0.384, 9.478, 7.995], [1.376, 4.882, 10.356]], "Hf": [[3.978, 8.685, 2.373], [0.991, 6.104, 2.367], [6.06, 0.523, 6.131], [9.411, 6.76, 4.634], [5.923, 1.954, 0.324], [2.692, 3.343, 4.623], [5.776, 5.102, 4.34], [2.675, 6.955, 4.94], [8.937, 7.446, 1.347], [0.218, 2.897, 2.274], [6.973, 0.065, 2.746], [2.111, 10.636, 4.798], [1.633, 1.888, 7.492], [9.786, 6.778, 8.232]], "O": [[0.996, 9.379, 9.684], [6.874, 9.29, 5.673], [0.306, 7.75, 1.066], [5.166, 5.345, 10.659], [4.493, 7.675, 0.761], [4.512, 7.636, 4.135], [10.022, 1.874, 0.954], [4.059, 10.632, 5.863], [9.129, 8.437, 3.297], [6.048, 9.092, 2.942], [8.387, 2.535, 8.764], [9.166, 4.925, 8.018], [5.338, 0.951, 1.959], [3.617, 6.666, 9.151], [2.697, 6.269, 6.892], [2.091, 3.453, 9.648], [2.482, 9.438, 0.769], [7.641, 0.998, 1.022], [4.647, 2.76, 9.333], [6.546, 0.81, 9.433], [4.578, 10.268, 10.312], [7.061, 6.658, 4.471], [5.45, 5.161, 2.454], [2.574, 1.005, 9.296], [9.499, 9.973, 5.365], [5.154, 10.129, 7.786], [8.489, 9.4, 0.823], [1.887, 1.928, 2.831], [2.477, 7.428, 2.839], [5.862, 2.239, 6.899], [2.556, 5.813, 0.563], [9.086, 0.155, 2.808], [6.868, 8.969, 9.371], [2.958, 9.008, 8.264], [3.159, 3.111, 6.864], [3.693, 2.158, 0.75], [7.184, 3.778, 4.391], [9.043, 0.195, 9.829], [0.623, 7.827, 7.476], [0.646, 9.922, 3.714], [8.874, 7.465, 6.473], [10.759, 10.378, 1.023], [0.034, 2.883, 7.818], [4.793, 7.859, 6.725], [7.848, 0.201, 7.353], [4.206, 2.565, 3.782], [1.651, 1.738, 5.434], [1.453, 4.452, 3.436], [7.396, 6.271, 1.092], [8.762, 2.777, 6.249], [9.754, 6.08, 2.62], [9.409, 9.152, 8.168], [2.586, 8.831, 5.744], [0.674, 6.824, 4.491], [9.427, 4.934, 5.175], [3.749, 5.137, 4.803], [9.633, 2.841, 3.673], [9.109, 7.429, 10.01], [3.358, 10.523, 3.184], [0.423, 4.52, 0.994], [6.763, 3.619, 0.77], [6.753, 0.983, 4.385], [0.836, 6.044, 9.157], [1.073, 10.781, 7.11], [5.333, 4.976, 7.222]], "Si": [[0.884, 9.187, 0.554], [3.961, 6.404, 10.749], [6.269, 5.132, 1.062], [5.765, 10.091, 9.267], [3.209, 2.372, 10.014], [9.828, 9.856, 3.81], [8.07, 0.978, 8.764], [3.914, 9.256, 6.886], [9.279, 3.365, 7.666], [8.727, 3.527, 4.808], [9.281, 0.391, 0.951]]}}, "structure_relaxed_by_dft": {"cubic_cell_side_angstrom": 10.762, "positions_angstrom": {"Al": [[6.248, 8.193, 4.412], [8.496, 9.101, 9.814], [8.409, 9.269, 6.551], [4.314, 6.339, 7.485], [2.835, 9.989, 9.776], [3.649, 1.445, 2.477], [1.936, 7.082, 8.257], [4.81, 3.364, 7.628], [0.325, 9.453, 8.012], [1.338, 4.855, 10.345]], "Hf": [[4.016, 8.639, 2.32], [1.043, 6.039, 2.402], [6.051, 0.542, 6.11], [9.46, 6.726, 4.63], [5.935, 1.961, 0.291], [2.737, 3.392, 4.755], [5.783, 5.206, 4.263], [2.751, 7.028, 4.956], [8.93, 7.411, 1.382], [0.249, 2.822, 2.324], [6.992, 0.121, 2.722], [2.148, 0.021, 4.618], [1.567, 1.944, 7.54], [9.709, 6.767, 8.229]], "O": [[0.984, 9.253, 9.676], [6.85, 9.269, 5.635], [0.328, 7.676, 1.109], [5.149, 5.328, 10.569], [4.528, 7.646, 0.71], [4.626, 7.555, 4.064], [10.06, 1.839, 0.942], [4.02, 10.713, 5.846], [9.154, 8.411, 3.302], [6.076, 9.113, 2.861], [8.389, 2.504, 8.767], [8.99, 4.949, 8.007], [5.369, 1.032, 1.956], [3.548, 6.705, 9.117], [2.623, 6.236, 6.873], [2.091, 3.455, 9.61], [2.494, 9.37, 0.761], [7.661, 1.025, 0.991], [4.646, 2.727, 9.356], [6.54, 0.778, 9.406], [4.542, 10.263, 10.275], [7.165, 6.684, 4.348], [5.398, 5.113, 2.387], [2.543, 1.005, 9.325], [9.495, 9.956, 5.369], [5.155, 10.067, 7.731], [8.468, 9.381, 0.85], [1.848, 1.689, 2.9], [2.545, 7.372, 2.844], [5.879, 2.23, 6.947], [2.548, 5.792, 0.551], [9.099, 0.157, 2.804], [6.819, 8.922, 9.387], [2.894, 9.067, 8.193], [3.181, 3.117, 6.91], [3.644, 2.192, 0.794], [7.154, 3.841, 4.382], [9.041, 0.156, 9.805], [0.573, 7.815, 7.439], [0.675, 9.877, 3.704], [8.835, 7.44, 6.437], [10.754, 10.308, 1.015], [0.019, 3.05, 7.799], [4.625, 7.838, 6.618], [7.832, 0.171, 7.333], [4.134, 2.48, 3.857], [1.615, 1.795, 5.488], [1.486, 4.329, 3.44], [7.362, 6.269, 1.103], [8.697, 2.767, 6.247], [9.768, 6.036, 2.629], [9.33, 9.066, 8.174], [2.545, 8.931, 5.64], [0.753, 6.756, 4.472], [9.45, 4.898, 5.178], [3.803, 5.162, 4.841], [9.581, 2.803, 3.664], [9.094, 7.398, 10.038], [3.46, 10.473, 3.103], [0.459, 4.449, 1.036], [6.791, 3.627, 0.708], [6.789, 1.015, 4.382], [0.769, 6.013, 9.146], [0.891, 0.119, 7.287], [5.322, 4.993, 7.318]], "Si": [[0.894, 9.104, 0.568], [3.942, 6.387, 10.691], [6.249, 5.12, 1.005], [5.732, 10.056, 9.233], [3.191, 2.364, 10.024], [9.836, 9.836, 3.815], [8.065, 0.948, 8.741], [3.84, 9.301, 6.819], [9.206, 3.396, 7.655], [8.688, 3.518, 4.802], [9.289, 0.368, 0.933]]}}, "run_times": ["melt and quench on the learned potential PET-MAD-S 1.6 (with VASP's single points, to correct its pressure), 6 runs (100 to 103 atoms): 4,549 to 9,220 s each on 4 vCPUs (AMD EPYC, Intel Xeon).", "r²SCAN+rVV10 relaxation in VASP, 6 runs (100 to 103 atoms): 298 to 1,050 s each on 16 vCPUs (AMD EPYC).", "r²SCAN response to a field in VASP, 4 runs (100 to 103 atoms): 783 to 1,517 s each on 16 vCPUs (AMD EPYC, Intel Xeon).", "r²SCAN+rVV10 force constants in VASP, 4 runs (100 to 103 atoms): 601 to 991 s each on 16 vCPUs (AMD EPYC, Intel Xeon).", "r²SCAN+rVV10 elastic constants in VASP, with no result, 2 runs: 700 to 902 s each on 16 vCPUs (AMD EPYC).", "HSE06 levels in VASP, 4 runs (100 to 103 atoms): 121 to 211 s each on 16 vCPUs (AMD EPYC).", "r²SCAN optical spectrum in VASP, 4 runs (100 to 103 atoms): 431 to 1,053 s each on 16 vCPUs (AMD EPYC, Intel Xeon).", "r²SCAN+rVV10 elastic constants in VASP, 4 runs (100 to 103 atoms): 671 to 1,084 s each on 16 vCPUs (AMD EPYC, Intel Xeon)."]}